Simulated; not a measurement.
{"formula": "La8RuRh3", "space_group": "C222", "property": "electric field gradients and quadrupole couplings", "method": {"name": "r²SCAN", "program": "dft", "known_error": "In our tests on 74 crystals, 83 quadrupole couplings of various elements lay typically 10% from the measured ones, and within 25% four times in five, though small ones can be far off."}, "notes": ["The gradients are for atoms at rest. Vzz is the tensor's principal value of largest size. A coupling is the size of eQVzz/h, for the isotope's tabulated quadrupole moment Q (Stone, IAEA, INDC(NDS)-0833, 2021). A site's number counts its element's sites in the structure's order."], "caution": "Some of these results are doubtful; see the notes after them.", "values": {"sites": {"La1": {"Vzz_1e21_V_per_m2": -8.4, "asymmetry": 0.1, "Vzz_axis": "towards a neighbouring Rh", "isotope": "139La", "quadrupole_coupling_size_MHz": 41.8, "highest_NQR_line_MHz": 8.96}, "La2": {"Vzz_1e21_V_per_m2": -5.03, "asymmetry": 0.62, "Vzz_axis": "at 90° to its shortest bond (to Rh)", "isotope": "139La", "quadrupole_coupling_size_MHz": 25.1, "highest_NQR_line_MHz": 5.16}, "La3": {"Vzz_1e21_V_per_m2": 4.1, "asymmetry": 0.51, "Vzz_axis": "at 31° to its shortest bond (to Ru)", "isotope": "139La", "quadrupole_coupling_size_MHz": 20.4, "highest_NQR_line_MHz": 4.26}, "Ru": {"Vzz_1e21_V_per_m2": 1.37, "asymmetry": 0.0, "isotope": "101Ru", "quadrupole_coupling_size_MHz": 15.2, "highest_NQR_line_MHz": 4.57}, "Rh1": {"Vzz_1e21_V_per_m2": 2.82, "asymmetry": 0.67}, "Rh2": {"Vzz_1e21_V_per_m2": -2.26, "asymmetry": 0.16}}}, "structure": {"cell": {"a": 8.063, "b": 11.92, "c": 8.261}, "sites": [["La", "4g", 0, 0.2352, 0], ["La", "4h", 0, 0.2381, 0.5], ["La", "8l", 0.2429, 0.0082, 0.246], ["Ru", "2a", 0, 0, 0], ["Rh", "2d", 0, 0, 0.5], ["Rh", "4k", 0.25, 0.25, 0.2557]], "relaxed_in": "r²SCAN", "starting_structure": "a calculated one from the Alexandria database"}, "ground_state": {"method": "r²SCAN", "program": "dft", "energy_above_hull_meV_per_atom": 32, "magnetic_order": "none"}, "notes_on_the_results": {"notes": ["At Ru, Rh1 and Rh2, a coarser mesh of k-points may change the gradient by up to a quarter, or by 0.04 × 10²¹ V/m² where it is small."]}, "run_times": {"this_property": ["r²SCAN single point with electric field gradients, 2 runs (12 atoms): 21 s (240 k-points) and 27 s (480 k-points) on 16 vCPUs (AMD EPYC)."]}}